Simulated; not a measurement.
{"kind": "a ferroelectric domain wall in a random alloy", "material": "Al₀.₀₈₃Ga₀.₉₁₇N", "phase": "wurtzite (P6₃mc), whose non-polar parent has flat hexagonal layers. That phase is assumed, and needn't be the stable one, nor switch in practice", "condition": "on its own relaxed lattice", "wall": "180° wall on (21-30), an IDB* with a kink every 2½ cells, whose step moves those kinks", "method": "Plane-wave PAW DFT at 0 K, with no applied field and no zero-point energy, in the DFT code, whose builds are named with the runs below. The main method is r²SCAN+rVV10, on whose forces the structures were relaxed. The periodic cell has 216 sites and two walls, and is 28 Å long. It holds one random arrangement (number 1), with the guests spread evenly over the planes, and its lattice is the single domain's, relaxed in the host's shape. The wall's energy is the mean of four walls, from two cells in which the domains have changed places, so that the alloy's local preference for either domain cancels. One wall was then put at four places, 1.0 Å apart, which climbing elastic bands join. The learned potential PET-MAD proposed starts and steps. It relaxed 6 shaken copies of each single domain, 11 of each place of the wall and several starting paths for each band, and DFT tried the lowest. A copy of a single domain in which a row had reversed wasn't counted, though in a rich alloy one can be lower. The values in r²SCAN, PBEsol, LDA and HSE06 are single points on the main method's structures, stretched as each one's lattice of the pure host is, which tend to agree better than separate relaxations would. In a rich alloy the pure host's stretch leaves the other methods under stress. The DFT code's energies are on a shifted 2×2×1 k-mesh, at a cutoff of 540 eV (510 in HSE06). Its search for lower electronic states was on for each of those points, which were closed shells, without spin. Each step reverses only two columns, so its barrier goes by the few cations in those, and no mean is given.", "numerical_checks": "One arrangement in a small cell is only a sample. Along one series of AlScN the wall's energy strayed from a smooth trend by up to about 20%. Barriers hold only for the cell that is named, since in AlN eight lone defects' effects on one changed by 100% of their mean size, on average, in a cell of twice the area.", "series": ["The 180° wall on (21-30), an IDB* with a kink every 2½ cells, whose step moves those kinks, in AlN alloyed with Ga, in arrangement 1, changing the share of its Al that is replaced", "The 180° wall on (21-30), an IDB* with a kink every 2½ cells, whose step moves those kinks, in AlN with about 92% of its Al replaced, in arrangement 1, changing the guests"], "lab_check": "No measured barrier or binding energy was found, nor any directly measured wall energy, so those are unchecked. The main method met five of six marks on walls' structure and gap, which were set beforehand. At GaN's (10-10) wall one domain's Ga layers lie 7.5 pm along c from the other's N layers, against a measured 8 ± 1 (7% less), and the wall expands by 4.7 pm, against 0 ± 4, which is the miss (1.7% of the planes' spacing; Labat et al., doi:10.1021/acsnano.5b03857). That plane is lower than (11-20), as is seen. The gap there is unchanged within 0.4%, where luminescence suggests a fall of 0.55% (arXiv:1607.04036). That met its mark only barely, so small changes of a gap shouldn't be trusted. In GaN with 31% Sc, the steps between facing columns are 2% larger for the metals, and 15% smaller for N, than those imaged in a film that its authors modelled at that share (arXiv:2312.08645).", "wall_energy_mJ_per_m2": {"r²SCAN+rVV10": 387, "r²SCAN": 368, "PBEsol": 361, "LDA": 388, "HSE06": 361}, "agreement": "The methods agree on the sign of the wall's energy, and span 7% of the largest value.", "frame": "The wall lies in the xy plane, with the domain A above it and B below, and a step moves it upwards, so that B grows. From the non-polar parent, A's cations are shifted against its anions towards +x, and B's towards −x, and at a 90° wall both towards +z as well. A row is a line of atoms along x.", "steps": [{"band": 1, "cations_in_the_rows_that_reverse": {"Ga": 4}, "barrier_upwards_and_downwards_eV": {"r²SCAN+rVV10": [1.117, 1.119], "r²SCAN": [1.118, 1.119], "PBEsol": [1.066, 1.068], "LDA": [1.109, 1.106], "HSE06": [1.124, 1.123]}}, {"band": 2, "cations_in_the_rows_that_reverse": {"Ga": 4}, "barrier_upwards_and_downwards_eV": {"r²SCAN+rVV10": [1.129, 1.129], "r²SCAN": [1.13, 1.13], "PBEsol": [1.078, 1.078], "LDA": [1.121, 1.121], "HSE06": [1.138, 1.138]}}, {"band": 3, "cations_in_the_rows_that_reverse": {"Ga": 4}, "barrier_upwards_and_downwards_eV": {"r²SCAN+rVV10": [1.11, 1.132], "r²SCAN": [1.111, 1.133], "PBEsol": [1.062, 1.081], "LDA": [1.105, 1.124], "HSE06": [1.118, 1.139]}}], "in_r²SCAN+rVV10": {"lattice_Å": {"a": 3.17, "c": 5.16}, "shift_between_the_domains_as_a_share_of_the_pure_host's": 1.079, "wall's_area_in_the_cell_Å2": 86.6, "pure_host's_wall_energy_mJ_per_m2": 292, "bonds_and_charges": {"about": "An ion's neighbours are the counter-ions within 1.27 times the mean of its three shortest bonds.", "in_a_single_domain": {"Al": {"ions_by_number_of_neighbours": {"4": 9}, "shortest_mean_longest_bond_Å": [1.888, 1.893, 1.903], "least_and_most_Bader_charge": [2.5, 2.5]}, "N": {"least_and_most_Bader_charge": [-2.07, -1.67]}, "Ga": {"ions_by_number_of_neighbours": {"4": 99}, "shortest_mean_longest_bond_Å": [1.937, 1.944, 1.961], "least_and_most_Bader_charge": [1.66, 1.67]}}, "within_2.9_Å_of_the_walls": {"Al": {"ions_by_number_of_neighbours": {"4": 4}, "shortest_mean_longest_bond_Å": [1.859, 1.886, 1.908], "least_and_most_Bader_charge": [2.5, 2.5]}, "N": {"least_and_most_Bader_charge": [-1.9, -1.67]}, "Ga": {"ions_by_number_of_neighbours": {"4": 44}, "shortest_mean_longest_bond_Å": [1.903, 1.938, 1.987], "least_and_most_Bader_charge": [1.66, 1.68]}}}}, "gap_on_the_k-mesh,_which_misses_Γ,_in_a_single_domain_and_with_the_walls_eV": {"r²SCAN+rVV10": [3.5, 3.53], "HSE06": [4.37, 4.41]}, "structure_in_r²SCAN+rVV10": {"about": "The atoms within 2.9 Å of the plane where the domains were joined, in Å.", "cell": [[10.32, 0.0, 0.0], [0.0, 8.388, 0.0], [-0.009, 2.993, 28.125]], "atoms": ["Ga -0.431 2.405 -2.796", "N 2.763 2.448 -2.791", "Ga 4.710 2.404 -2.806", "N 7.946 2.405 -2.807", "Al 2.141 4.194 -2.442", "N 0.251 4.191 -2.454", "Ga 7.298 4.192 -2.448", "N 5.362 4.194 -2.457", "Ga -0.443 7.797 -1.750", "N 2.784 7.793 -1.762", "Ga 4.719 7.796 -1.761", "N 7.940 7.786 -1.764", "Ga 2.161 1.196 -1.455", "N 0.181 1.193 -1.441", "Ga 7.322 1.189 -1.456", "N 5.342 1.196 -1.456", "Ga -0.405 4.822 -0.749", "N 2.745 4.792 -0.771", "Ga 4.729 4.825 -0.752", "N 7.939 4.806 -0.746", "Ga 2.163 6.574 -0.401", "N 0.189 6.595 -0.391", "Ga 7.322 6.573 -0.401", "N 5.345 6.592 -0.398", "Ga 0.253 1.810 0.399", "N 2.225 1.794 0.392", "Ga 5.409 1.814 0.388", "N 7.385 1.796 0.387", "Ga 2.826 3.566 0.748", "N -0.347 3.582 0.748", "Ga 7.996 3.563 0.745", "N 4.801 3.584 0.736", "Ga 0.254 7.200 1.452", "N 2.233 7.192 1.443", "Ga 5.412 7.201 1.447", "N 7.391 7.194 1.438", "Ga 2.854 0.595 1.754", "N -0.369 0.601 1.765", "Ga 8.013 0.592 1.748", "N 4.790 0.602 1.753", "Ga 0.286 4.194 2.457", "N 2.232 4.168 2.491", "Ga 5.426 4.190 2.451", "N 7.368 4.194 2.455", "Ga 2.854 5.984 2.799", "N -0.364 5.984 2.805", "Ga 8.014 5.988 2.793", "N 4.795 5.987 2.801"]}, "run_times": ["r²SCAN+rVV10 relaxation of the unit cell, with starts or steps proposed by the learned potential PET-MAD, and its Berry phases (4 atoms): 26 s on 8 vCPUs (AMD EPYC).", "r²SCAN+rVV10 relaxations and elastic bands of a clean wall in the DFT code, with starts or steps proposed by the learned potential PET-MAD (108 atoms): 710 s on 8 vCPUs (AMD EPYC).", "r²SCAN+rVV10 single points, with a search for lower electronic states (108 atoms): 142 s on 8 vCPUs (AMD EPYC).", "r²SCAN+rVV10 relaxations of the alloy's two single domains, in the DFT code, with starts or steps proposed by the learned potential PET-MAD (216 atoms): 641 s on 8 vCPUs (AMD EPYC).", "r²SCAN+rVV10 relaxations of the alloy with the wall at one place, in the DFT code, with starts or steps proposed by the learned potential PET-MAD, 5 runs (216 atoms): 301 to 445 s each on 8 vCPUs (AMD EPYC).", "r²SCAN+rVV10 elastic bands of one step of the wall, in the DFT code, with starts or steps proposed by the learned potential PET-MAD (216 atoms): 1,411 s on 16 vCPUs (Intel Xeon).", "r²SCAN+rVV10 elastic bands of one step of the wall, in the DFT code, with starts or steps proposed by the learned potential PET-MAD, 2 runs (216 atoms): 1,275 to 1,304 s each on 8 vCPUs (AMD EPYC).", "r²SCAN+rVV10 single points, with a search for lower electronic states (216 atoms): 501 s on 16 vCPUs (AMD EPYC).", "r²SCAN relaxation of the unit cell, with starts or steps proposed by the learned potential PET-MAD, and its Berry phases (4 atoms): 22 s on 8 vCPUs (AMD EPYC).", "r²SCAN single points, with a search for lower electronic states (216 atoms): 648 s on 16 vCPUs (Intel Xeon).", "PBEsol relaxation of the unit cell, with starts or steps proposed by the learned potential PET-MAD, and its Berry phases (4 atoms): 20 s on 8 vCPUs (AMD EPYC).", "PBEsol single points, with a search for lower electronic states (216 atoms): 311 s on 16 vCPUs (AMD EPYC).", "LDA relaxation of the unit cell, with starts or steps proposed by the learned potential PET-MAD, and its Berry phases (4 atoms): 17 s on 8 vCPUs (AMD EPYC).", "LDA single points, with a search for lower electronic states (216 atoms): 303 s on 16 vCPUs (AMD EPYC).", "HSE06 relaxation of the unit cell, with starts or steps proposed by the learned potential PET-MAD (4 atoms): 19 s on 8 vCPUs (AMD EPYC).", "HSE06 single points, with a search for lower electronic states (216 atoms): 232 s on one H200."]}